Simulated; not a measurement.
{"formula": "PrSmNBr3", "space_group": "C2/m", "property": "Bader charges", "method": {"name": "r²SCAN+rVV10, with Bader's analysis of the density", "program": "our DFT code", "known_error": "In our tests on ten compounds of lanthanides with 4f in the core, our DFT code's charge on the lanthanide was 0.03 to 0.08 e higher than VASP's, and no other element's differed by more."}, "notes": ["A Bader charge is not an oxidation state: in a salt it's usually smaller, and in an alloy it also counts how the atoms share the space.", "Our own script averages the atoms' charges, and gives any maximum of the density on a bond between two like atoms of a non-metal or metalloid to those atoms.", "The remaining notes are on the crystal's structure and ground state.", "Pr and Sm are calculated as trivalent, with their 4f electrons held in the core, so those moments and levels are left out. Their PAW files are pslibrary's, regenerated with an added f projector that was set by agreement with VASP.", "Sm's empty 4f level may really lie below the conduction band, and narrow the gap.", "The gap of a halide in r²SCAN+rVV10 is typically 25 to 35% too narrow, by our tests."], "caution": "The crystal's structure or ground state is in some doubt; see the notes after the results.", "structure": {"cell": {"a": 16.753, "b": 4.029, "c": 11.154, "beta": 119.45}, "sites": [["Pr", "4i", 0.135, 0, 0.2884], ["Sm", "4i", 0.4156, 0, 0.0462], ["N", "4i", 0.4279, 0, 0.8493], ["Br", "4i", 0.0543, 0, 0.7422], ["Br", "4i", 0.2275, 0, 0.1146], ["Br", "4i", 0.342, 0, 0.4837]], "relaxed_in": "r²SCAN+rVV10", "starting_structure": "a calculated one from the Open Quantum Materials Database"}, "values": {"mean_charges_e": {"Pr": 2.0, "Sm": 1.91, "N": -1.76, "Br": -0.71}, "mean_basin_volumes_Å3": {"Pr": 19.8, "Sm": 17.8, "N": 18.2, "Br": 35.7}}, "ground_state": {"method": "r²SCAN+rVV10", "program": "our DFT code", "energy_above_hull_meV_per_atom": 10, "magnetic_order_without_4f_moments": "none"}, "notes_on_the_results": {"notes": ["The remaining notes are on the crystal's structure and ground state.", "The crystal's strongest bonds, judged by their lengths, formed layers before its relaxation, and now form a three-dimensional network."]}, "run_times": {"this_property": ["Our DFT code, r²SCAN+rVV10 single point with Bader charges (12 atoms, 135 k-points): 15 s on 16 vCPUs (Intel Xeon)."]}}